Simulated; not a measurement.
{"material": "amorphous Sb₃₄In₁₄S₅₂", "family": "infrared chalcogenide glasses", "design": {"base": "S", "second": "In", "second_percent": 14, "third": "Sb", "third_percent": 34, "fourth": null, "fourth_percent": 0}, "nominal_atomic_percent": {"In": 14.0, "S": 52.0, "Sb": 34.0}, "method": "One cell of this glass, which learned potentials quenched from the melt and DFT then relaxed. One cell's values scatter about the glass's. The melts were cooled under a load, which was chosen to bring six trial glasses near their measured densities. So fast a quench leaves more disorder than a real glass has, and the composition may really crystallise or unmix. VASP then calculated the cells in r²SCAN+rVV10 at one k-point, without spin. A cell counts as relaxed if no force is over 0.15 eV/Å. A learned potential proposes how the ions follow a strain or a field, and directions in which it slides are pinned. That can leave one cell's modulus a fifth too high. The moduli are Voigt's averages, an upper bound. Neighbours are counted within 0.4 Å of the sum of their covalent radii but not across four-membered rings, and their means are over the atoms. The mean bond length averages each kind of bond's median. The formation energy is from the elements' crystals and molecules, whose runs had their own cutoff and k-meshes, with no correction. The electrons' responses are plain r²SCAN's. The spectrum is of independent electrons on a finer mesh, with the empty bands raised by HSE06's shift. Tauc's line is fitted where α is 100,000 to 400,000 per cm. The index is at 1550 nm, from that spectrum alone. The index leaves out the defects' absorption, below the Tauc gap or under 0.25 eV in r²SCAN. A nearly gapless cell's index can be a fifth from the others'.", "check_against_measurements": {"summary": "Against measurements on chalcogenide films and glasses, this method's mean error, and its root-mean-square error in a change, were: density 3% low and 4% (32 cases, and 1 with no value); Young's modulus 14% low and 20% (32 cases); index 7% high and 11% (18 cases); dielectric constant κ 4% high and 24% (8 cases, and 2 with no value); Tauc gap 22% low and 29% (27 cases). Over amorphous materials of all sorts, they were 1% high and 2% for 50 bond lengths, and 1% high and 13% for 53 coordination numbers. Between like materials the Tauc gap did no better than predicting no change. There were too few cases to judge dielectric constant κ. No formation energy or thermal conductivity was compared.", "properties": {"density": {"bar": "met", "least_change_taken_as_resolved": "10%"}, "Young's modulus": {"bar": "missed, with an error in a change of 20%, against a bar of 13% and 44% for predicting no change", "least_change_taken_as_resolved": "22%"}, "refractive index": {"bar": "missed, with an error in a change of 11%, against a bar of 3.5% and 22% for predicting no change", "least_change_taken_as_resolved": "13%"}, "mean bond length": {"bar": "missed, with an error in a change of 2.7% among films, against a bar of 2% and 22% for predicting no change", "least_change_taken_as_resolved": "4%"}, "mean coordination number": {"bar": "missed, with an error in a change of 13% (15% among films), against a bar of 10% and 69% for predicting no change", "least_change_taken_as_resolved": "17%"}}, "failed": {"Tauc gap, between like materials": "an error in a change of 29%, against a bar of 9% and 24% for predicting no change"}}, "atoms_in_the_cell": {"In": 14, "S": 52, "Sb": 34}, "density_g_per_cm3": 4.709, "youngs_modulus_gpa": 36.234, "mean_coordination": 3.26, "mean_bond_length_angstrom": 2.622, "formation_energy_ev_per_atom": -0.307, "refractive_index": 3.621, "tauc_gap_ev": 0.798, "bulk_modulus_gpa": 29.071, "shear_modulus_gpa": 14.02, "hse06_gap_between_levels_at_gamma_ev": 0.907, "failures": ["It gave no response to a field. Its ε∞ was very uneven or far too large, as a level in the gap can make it, and is left out."], "structure_from_the_learned_potential": {"cubic_cell_side_angstrom": 13.728, "positions_angstrom": {"In": [[10.383, 7.636, 4.011], [11.23, 10.361, 6.765], [8.631, 11.401, 9.904], [6.039, 2.273, 9.034], [6.746, 12.406, 6.438], [13.5, 13.247, 6.244], [9.328, 0.708, 7.902], [9.217, 4.232, 8.735], [8.139, 7.823, 6.785], [9.327, 5.861, 0.559], [7.037, 6.118, 3.535], [5.079, 9.878, 9.776], [12.546, 5.004, 12.275], [12.58, 2.928, 7.707]], "S": [[11.012, 5.493, 10.274], [4.453, 0.35, 0.897], [7.852, 2.748, 7.191], [4.53, 1.413, 10.939], [9.839, 0.637, 2.419], [0.654, 4.584, 8.16], [8.884, 13.422, 5.623], [11.124, 4.984, 6.98], [10.807, 2.147, 9.263], [11.866, 11.932, 4.82], [10.436, 3.711, 13.249], [1.959, 9.176, 2.002], [7.572, 6.169, 12.483], [6.411, 0.927, 3.58], [0.009, 4.149, 0.739], [0.927, 6.305, 11.377], [9.097, 9.674, 5.197], [5.598, 4.223, 4.628], [13.691, 0.65, 8.47], [7.718, 0.125, 9.789], [0.046, 2.827, 11.233], [11.347, 7.113, 13.345], [11.903, 5.792, 2.941], [12.55, 0.987, 0.255], [8.073, 4.206, 2.076], [5.238, 11.473, 4.666], [7.582, 6.463, 8.905], [12.233, 8.122, 5.862], [7.674, 3.505, 10.684], [1.306, 13.316, 11.663], [4.578, 4.29, 8.392], [5.174, 6.268, 1.537], [4.225, 7.497, 11.961], [7.442, 1.567, 13.568], [7.11, 10.533, 7.99], [1.756, 12.79, 4.764], [12.257, 1.755, 5.459], [5.289, 10.626, 1.13], [7.451, 9.535, 11.207], [8.562, 7.8, 2.106], [5.181, 0.413, 7.251], [10.212, 8.509, 8.376], [6.063, 7.962, 5.121], [13.709, 10.942, 7.521], [9.647, 12.359, 12.082], [10.566, 12.132, 8.471], [3.239, 3.995, 12.972], [4.159, 8.701, 7.542], [11.855, 9.298, 2.538], [1.976, 5.563, 3.099], [8.915, 5.954, 5.226], [0.043, 9.615, 13.201]], "Sb": [[2.997, 7.758, 3.664], [8.567, 1.859, 4.219], [2.77, 2.058, 5.55], [1.999, 7.825, 8.197], [4.741, 2.573, 2.821], [10.076, 10.76, 0.203], [0.349, 2.598, 3.996], [2.033, 4.109, 10.251], [3.488, 12.752, 8.494], [12.645, 9.842, 11.001], [2.207, 1.604, 8.368], [1.092, 2.089, 13.377], [8.542, 12.305, 2.154], [8.954, 1.586, 11.604], [6.536, 12.974, 0.095], [6.043, 3.899, 0.526], [8.961, 7.591, 10.684], [1.022, 8.876, 5.537], [12.758, 11.842, 0.413], [0.026, 5.388, 4.6], [5.044, 12.728, 11.101], [6.08, 7.913, 13.567], [12.496, 12.723, 11.416], [0.092, 10.909, 3.523], [2.747, 11.442, 12.338], [3.178, 10.962, 6.083], [3.259, 11.904, 1.459], [12.145, 6.734, 8.36], [11.668, 2.854, 1.526], [2.539, 6.295, 13.37], [1.345, 10.332, 9.527], [6.976, 9.745, 3.675], [13.145, 7.61, 1.298], [3.663, 4.742, 6.168]]}}, "structure_relaxed_by_dft": {"cubic_cell_side_angstrom": 13.777, "positions_angstrom": {"In": [[10.372, 7.686, 4.118], [11.141, 10.357, 6.694], [8.604, 11.38, 9.9], [6.039, 2.248, 9.086], [6.834, 12.52, 6.306], [13.698, 13.084, 6.433], [9.349, 0.707, 7.95], [9.206, 4.261, 8.75], [8.025, 8.115, 6.781], [9.399, 5.899, 0.568], [7.056, 6.316, 3.516], [5.047, 9.951, 9.636], [12.578, 5.11, 12.25], [12.643, 2.899, 7.715]], "S": [[10.915, 5.616, 10.308], [4.681, 0.125, 1.054], [7.826, 2.736, 7.231], [4.47, 1.557, 11.039], [9.936, 0.767, 2.413], [0.676, 4.601, 8.078], [9.013, 13.561, 5.591], [11.112, 4.949, 6.965], [10.84, 2.189, 9.289], [12.055, 11.942, 4.866], [10.483, 3.769, 13.282], [1.858, 9.117, 2.13], [7.597, 6.121, 12.513], [6.514, 1.121, 3.651], [0.017, 4.24, 0.705], [0.863, 6.496, 11.404], [9.151, 9.81, 5.139], [5.544, 4.418, 4.697], [0.056, 0.654, 8.574], [7.722, 0.076, 9.857], [0.021, 2.94, 11.207], [11.399, 7.209, 13.367], [11.833, 5.792, 2.942], [12.627, 1.06, 0.148], [8.086, 4.263, 2.139], [5.443, 11.838, 4.338], [7.602, 6.487, 8.889], [12.243, 8.097, 5.883], [7.708, 3.455, 10.744], [1.28, 13.303, 11.791], [4.582, 4.32, 8.414], [5.229, 6.281, 1.506], [4.256, 7.608, 11.972], [7.458, 1.445, 13.546], [7.091, 10.552, 7.869], [2.025, 12.653, 5.052], [12.376, 1.594, 5.536], [5.121, 10.292, 1.329], [7.245, 9.533, 11.086], [8.686, 7.83, 2.088], [5.186, 0.312, 7.355], [10.193, 8.561, 8.413], [5.954, 8.263, 4.939], [13.597, 10.831, 7.731], [9.665, 12.288, 12.108], [10.538, 12.158, 8.468], [3.239, 4.125, 12.971], [4.278, 8.254, 7.789], [11.956, 9.362, 2.613], [1.861, 5.512, 3.225], [8.778, 6.096, 5.359], [0.06, 9.702, 13.311]], "Sb": [[3.018, 7.664, 3.696], [8.705, 1.99, 4.256], [2.799, 2.004, 5.614], [1.979, 7.766, 8.273], [4.79, 2.749, 2.997], [10.101, 10.808, 0.288], [0.347, 2.509, 4.055], [2.081, 4.077, 10.103], [3.458, 12.608, 8.609], [12.765, 9.782, 11.067], [2.328, 1.547, 8.501], [1.11, 2.25, 13.349], [8.707, 12.426, 2.238], [9.006, 1.518, 11.624], [6.739, 12.904, 0.068], [6.066, 3.994, 0.618], [8.955, 7.571, 10.677], [1.286, 8.985, 5.668], [12.777, 11.906, 0.432], [13.625, 5.319, 4.635], [4.923, 12.908, 11.082], [6.155, 7.927, 13.528], [12.565, 12.677, 11.44], [0.181, 10.866, 3.535], [2.757, 11.421, 12.36], [3.546, 10.826, 6.13], [3.257, 11.904, 1.46], [12.08, 6.825, 8.251], [11.747, 2.895, 1.471], [2.486, 6.4, 13.324], [1.393, 10.323, 9.596], [6.809, 10.026, 3.362], [13.183, 7.657, 1.316], [3.536, 4.738, 6.241]]}}, "run_times": ["melt and quench on a learned NEP in LAMMPS, and an anneal on PET-MAD-S 1.6, 6 runs (100 atoms): 1,107 to 1,873 s each on 4 vCPUs (AMD EPYC).", "r²SCAN+rVV10 relaxation in VASP, 6 runs (100 atoms): 739 to 1,896 s each on 16 vCPUs (AMD EPYC).", "r²SCAN response to a field in VASP, 4 runs (100 atoms): 1,490 to 3,519 s each on 16 vCPUs (AMD EPYC, Intel Xeon).", "r²SCAN+rVV10 force constants in VASP, 4 runs (100 atoms): 483 to 1,017 s each on 16 vCPUs (AMD EPYC).", "r²SCAN+rVV10 elastic constants in VASP, 6 runs (100 atoms): 685 to 1,994 s each on 16 vCPUs (AMD EPYC).", "HSE06 levels in VASP, 4 runs (100 atoms): 157 to 176 s each on 16 vCPUs (AMD EPYC).", "r²SCAN optical spectrum in VASP, 4 runs (100 atoms): 384 to 606 s each on 16 vCPUs (AMD EPYC)."]}